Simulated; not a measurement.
{"formula": "NaScPuBr6", "space_group": "P-31c", "property": "electric field gradients and quadrupole couplings", "method": {"name": "r²SCAN+U (U = 1 eV on Pu)", "program": "dft", "known_error": "In our tests on 74 crystals, none a known magnet or with a U, 83 quadrupole couplings lay typically 10% from the measured ones, but small ones can be far off, and in four salts with nearly degenerate d orbitals Fe's Mössbauer splittings were mostly 1.6 to 3 times too large."}, "notes": ["The gradients are for atoms at rest. Vzz is the tensor's principal value of largest size. A coupling is the size of eQVzz/h, for the isotope's tabulated quadrupole moment Q (Stone, IAEA, INDC(NDS)-0833, 2021).", "Spin–orbit coupling is left out, which can move the gradients at and beside Pu. In our tests it moved some heavy elements' by next to nothing, and Bi's in Bi₂Se₃ by over half.", "The remaining notes are on the crystal's structure and ground state.", "r²SCAN+U can choose the wrong magnetic order, or give one to a crystal that really has none."], "caution": "Some of these results are doubtful; see the notes after them.", "structure": {"cell": {"a": 7.178, "c": 13.022}, "sites": [["Na", "2b", 0, 0, 0], ["Sc", "2c", "1/3", "2/3", 0.25], ["Pu", "2d", "2/3", "1/3", 0.25], ["Br", "12i", 0.0295, 0.3621, 0.1284]], "relaxed_in": "r²SCAN+U (U = 1 eV on Pu)", "starting_structure": "a calculated one from the Alexandria database"}, "values": {"sites": {"Na": {"Vzz_1e21_V_per_m2": -0.054, "asymmetry": 0.98, "isotope": "23Na", "quadrupole_coupling_size_MHz": 0.136, "highest_NQR_line_MHz": 0.078}, "Sc": {"Vzz_1e21_V_per_m2": 1.53, "asymmetry": 0.5, "isotope": "45Sc", "quadrupole_coupling_size_MHz": 8.14, "highest_NQR_line_MHz": 1.7}, "Pu": {"Vzz_1e21_V_per_m2": null}, "Br": {"Vzz_1e21_V_per_m2": -12.8, "asymmetry": 0.58, "isotope": "79Br", "quadrupole_coupling_size_MHz": 95.6, "highest_NQR_line_MHz": 50.4}}}, "ground_state": {"method": "r²SCAN+U", "program": "dft", "energy_above_hull_meV_per_atom": 10, "magnetic_order": "ferromagnetic", "kind_of_order_is_decided_in_this_method": false}, "notes_on_the_results": {"notes": ["In 10²¹ V/m², Vzz comes out as +15.1 (asymmetry 0.56) at Pu. That isn't given as a value, since the f shell may be partly filled, and this calculation can't be relied on for which of its orbitals are filled.", "By Löwdin's projections, Br's p orbital along the axis of Vzz holds 1.89 electrons, and the two across it 1.79 each on average. These counts move charge from anions to cations, so they compare only between sites with like neighbours, and to about 0.03 electron. In our tests an imbalance of under 0.2 electron followed the gradient poorly.", "The gradients are those of the magnetic state, whose order, uneven filling of the orbitals or slight distortion can give a site a gradient or an asymmetry that the structure's symmetry forbids. Where it makes a site's atoms differ, the largest is given. Vzz runs from −12.8 to −10.8 at Br. An NQR line leaves out the hyperfine field of that order, which would split it.", "Where the asymmetry is near 1, Vzz's sign and axis say little.", "The remaining notes are on the crystal's structure and ground state.", "The ground state's moments on plutonium are the spins alone, without the orbital moments that spin–orbit coupling brings. The real moments on plutonium, and their order, may be quite different, or they may vanish.", "The magnetic order is undecided, since the lowest states are too close to rank with confidence.", "An order of the f orbitals strains the crystal by up to 0.7% and shifts atoms by up to 0.08 Å, which is averaged out in the structure that is given.", "The electrons with a U may settle in several states, and this is the lowest that a search found in this cell."]}, "run_times": {"this_property": ["r²SCAN+U single point with electric field gradients (18 atoms, 80 k-points, spin-polarised): 1.8 min on 16 vCPUs (Intel Xeon).", "r²SCAN+U single point (18 atoms, 80 k-points, spin-polarised): 2.9 min on 16 vCPUs (Intel Xeon).", "Together these used 74 vCPU-minutes."]}}